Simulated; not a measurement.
{"formula": "BaWO4", "space_group": "I4_1/a", "property": "Seebeck coefficient against doping and temperature", "of": {"carriers": "electrons"}, "method": {"name": "Boltzmann equation at a constant relaxation time, on HSE06's bands with spin–orbit coupling, as our own script fitted them to its levels and r²SCAN's", "program": "The DFT code and BoltzTraP2 26.3.1", "known_error": "In our only tests with gaps over 1 eV in r²SCAN, on three oxides and TiCoSb, whose gaps reach 2.2 eV, it fell short of all 14 measured coefficients, typically by a third."}, "notes": ["BoltzTraP2 interpolated the bands from 186 k-points that symmetry leaves distinct, and misses further points near the edges by about 1 meV.", "Each mass is that of one parabolic band with as many electrons and the same conductivity or Seebeck coefficient.", "The values without an axis are for grains of all orientations side by side.", "While one sign of carrier conducts, the coefficient depends on how the relaxation time changes with energy, and not on its length. The second set of values has scattering in proportion to the density of states, which in doped crystals missed measurements by more, nearly always falling short, and sometimes had the wrong sign.", "Doping only moves the Fermi level in the static crystal's bands, which is crude at 10²¹ per cm³. Phonon drag and polarons are left out, and whether the crystal can be so doped or so heated isn't calculated.", "The remaining notes are on the crystal's structure and ground state.", "In a wide-gap oxide of Ti, V, Nb, Ta, Mo or W, the gap in r²SCAN is typically 0 to 15% below the measured edge of absorption, by our tests."], "caution": "Some of these results are doubtful; see the notes after them.", "values": {"net_doping_per_cm3": [1e+18, 1e+19, 1e+20, 1e+21], "seebeck_coefficient_microvolt_per_K": {"300 K": [-677, -480, -288, -132], "600 K": [-781, -582, -385, -196], "900 K": [-820, -622, -424, -227]}, "seebeck_coefficient_with_scattering_by_density_of_states_microvolt_per_K": {"300 K": [-583, -385, -195, -44], "600 K": [-701, -502, -306, -126], "900 K": [-762, -564, -367, -176]}, "seebeck_coefficient_by_axis_microvolt_per_K": {"a": {"300 K": [-681, -483, -292, -133], "600 K": [-782, -583, -386, -196], "900 K": [-819, -620, -422, -225]}, "c": {"300 K": [-647, -449, -260, -119], "600 K": [-772, -574, -378, -195], "900 K": [-835, -637, -439, -248]}}, "conductivity_over_relaxation_time_1e18_per_ohm_m_s": {"300 K": [0.012, 0.12, 1.2, 9.5], "600 K": [0.0077, 0.077, 0.76, 6.8], "900 K": [0.0055, 0.055, 0.54, 5.0]}, "conductivity_over_relaxation_time_by_axis_1e18_per_ohm_m_s": {"a": {"300 K": [0.016, 0.16, 1.6, 13], "600 K": [0.01, 0.1, 1.0, 9.2], "900 K": [0.0074, 0.074, 0.74, 6.8]}, "c": {"300 K": [0.0042, 0.042, 0.39, 2.6], "600 K": [0.0022, 0.022, 0.22, 1.8], "900 K": [0.0016, 0.016, 0.16, 1.5]}}, "fermi_level_above_the_conduction_band_bottom_eV": {"300 K": [-0.13, -0.08, -0.01, 0.07], "600 K": [-0.35, -0.23, -0.11, 0.02], "900 K": [-0.58, -0.41, -0.23, -0.04]}, "conductivity_mass_in_electron_masses": {"300 K": [2.3, 2.3, 2.4, 3.0], "600 K": [3.6, 3.7, 3.7, 4.2], "900 K": [5.1, 5.1, 5.2, 5.6]}, "seebeck_mass_in_electron_masses": {"300 K": [4.2, 4.2, 4.3, 5.1], "600 K": [4.6, 4.6, 4.6, 4.6], "900 K": [4.2, 4.2, 4.2, 4.0]}, "highest_power_factor_over_relaxation_time_1e10_W_per_m_K2_s": {"300 K": 17, "600 K": 26, "900 K": 26}, "doping_at_that_power_factor_per_cm3": {"300 K": 9e+20, "600 K": 1e+21, "900 K": 1e+21}, "seebeck_coefficient_at_that_power_factor_microvolt_per_K": {"300 K": -136, "600 K": -196, "900 K": -227}, "gap_of_these_bands_eV": 6.29}, "structure": {"origin_choice": 2, "cell": {"a": 5.644, "c": 12.683}, "sites": [["Ba", "4a", 0, 0.25, 0.125], ["W", "4b", 0, 0.25, 0.625], ["O", "16f", 0.125, 0.0197, 0.7036]], "relaxed_in": "r²SCAN", "starting_structure": "a calculated one from the Materials Project"}, "ground_state": {"method": "r²SCAN", "program": "dft", "energy_above_hull_meV_per_atom": 0, "magnetic_order": "none"}, "notes_on_the_results": {"notes": ["The bands are r²SCAN's, corrected by a fit to HSE06's own levels at 40 k-points. Near the edges the fit misses a point that is left out of it by about 2 meV, on average.", "The bands have a gap of 6.29 eV, against a gap of 5.20 eV in r²SCAN with spin–orbit coupling.", "Within 0.3 eV of their bottom, the conduction bands have minima at the zone-boundary point k = (0, 0, 1) (one valley, shared by 2 bands), at a point near k = (0.38, 0.57, 0) (2 valleys, 0.09 eV higher) and at a point near k = (0.37, 0.56, 0.01) (2 valleys, 0.09 eV higher). Here k is in the reciprocal axes of the conventional cell. Valleys with a barrier of under 15 meV between them count as one.", "The highest power factor is sought among the dopings of 10¹⁷ to 10²¹ per cm³ that give the coefficient the carriers' own sign, and leave the Fermi level within 0.5 eV of the gap. At 600 and 900 K it is still rising at one of those limits.", "The remaining notes are on the crystal's structure and ground state.", "The crystal's relaxation began in space group C2/c with 12 atoms in the primitive cell, and ended within 0.03 Å of the higher symmetry of space group I4_1/a."]}, "run_times": {"this_property": ["r²SCAN+SOC single point with band energies, 5 runs (12 atoms, 45 k-points): from 11 s (bands at 4 k-points) to 98 s (bands at 80 k-points) on 16 vCPUs (AMD EPYC), summing to 4.5 min.", "Gaussian-process model of a hybrid's correction to the bands, 3 runs: 1 to 2 s each on 4 vCPUs (AMD EPYC), summing to 5 s.", "HSE06+SOC single point with band energies, 2 runs (12 atoms, 3×3×3 k-mesh, light settings): 8.5 min (bands at 12 k-points) and 9.3 min (bands at 18 k-points) on 16 vCPUs (AMD EPYC).", "BoltzTraP2, band interpolation and Boltzmann transport (12 atoms, 15 bands, 186 irreducible k-points): 5 s on 4 vCPUs (AMD EPYC).", "BoltzTraP2, band interpolation and search for valleys (12 atoms, 15 bands, 186 irreducible k-points): 3 s on 4 vCPUs (AMD EPYC).", "Together these used 5.9 vCPU-hours."]}}